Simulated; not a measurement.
{"formula": "Cu2PtAl", "space_group": "F-43m", "property": "relaxed structure and formation energy", "method": {"name": "r²SCAN", "program": "our DFT code", "known_error": "On alloys and other crystals with few anions or none in our tests, it missed measured formation enthalpies by 0.05 eV per atom and volumes by 1.5% on average. Its competing phases and elements may have used any of our builds. Put on one zero, their energies agreed within 0.13 meV per atom in nine of ten, but about one magnetic run in fifty ended in another state."}, "notes": ["A learned potential took the relaxation's first steps, and DFT finished it. No distortion of lower symmetry was looked for, except any that an order of spins or orbitals brings, so the crystal may be unstable against one.", "The values with spin–orbit coupling rest on a further run, with no atom moved. All the others leave it out. In our tests on six compounds, our DFT code and VASP differed by 0.01 eV per atom on average in the coupling's effect on the formation energy.", "The hull is built from a list of measured and predicted phases of these elements, in the same method. Most of those were relaxed by a learned potential and then loosely by DFT, which in a few left the potential's cell as it was.", "In our tests the cohesive energies of 22 transition metals missed by 0.4 eV per atom on average, and a compound carries its elements' errors in proportion.", "The states at the Fermi level are averaged over about 0.1 eV.", "A label such as Cu1 counts that element's sites, in the structure's order.", "The formation energy is relative to fcc Cu, fcc Pt and fcc Al.", "Our list of phases has no other structure of this formula, so none was compared."], "values": {"formation_energy_eV_per_atom": -0.487, "energy_above_hull_meV_per_atom": 68, "cohesive_energy_eV_per_atom": 4.75, "band_gap_eV": 0.0, "states_at_fermi_level_per_eV_per_atom": 0.3, "unenhanced_sommerfeld_coefficient_mJ_per_K2_per_mol_of_atoms": 0.72, "density_g_per_cm3": 11.09, "volume_Å3_per_atom": 13.07, "magnetic_order": "none", "formation_energy_with_spin_orbit_eV_per_atom": -0.474, "band_gap_with_spin_orbit_eV": 0.0, "states_at_fermi_level_with_spin_orbit_per_eV_per_atom": 0.31, "dimensions_of_bonding": 3, "is_polar": false, "nearest_neighbours_Å": {"Cu–Al": 2.57, "Cu–Cu": 2.57, "Cu–Pt": 2.57}, "neighbours": {"Cu1": "4 Cu at 2.57 Å, 4 Al at 2.57 Å and 6 Pt at 2.97 Å", "Cu2": "4 Pt at 2.57 Å, 4 Cu at 2.57 Å and 6 Al at 2.97 Å", "Pt": "10 Cu (4 at 2.57 and 6 at 2.97 Å) and 4 Al at 2.57 Å", "Al": "10 Cu (4 at 2.57 and 6 at 2.97 Å) and 4 Pt at 2.57 Å"}, "lowest_mixture_of_other_formulas": [{"formula": "PtAl", "space_group": "P2_13", "share_of_atoms": 0.5, "formation_energy_eV_per_atom": -1.11, "structure_is_from": "the Materials Project"}, {"formula": "Cu", "share_of_atoms": 0.5}], "energy_above_that_mixture_meV_per_atom": 68}, "structure": {"cell": {"a": 5.936}, "sites": [["Cu", "4a", 0, 0, 0], ["Cu", "4c", 0.25, 0.25, 0.25], ["Pt", "4b", 0.5, 0.5, 0.5], ["Al", "4d", 0.75, 0.75, 0.75]], "relaxed_in": "r²SCAN", "before_relaxation": {"source": "a calculated one from the Alexandria database", "space_group": "F-43m", "cell": {"a": 5.994}, "sites": [["Cu", "4a", 0, 0, 0], ["Cu", "4c", 0.25, 0.25, 0.25], ["Pt", "4b", 0.5, 0.5, 0.5], ["Al", "4d", 0.75, 0.75, 0.75]]}}, "notes_on_the_results": {"notes": ["No lower state came from starting with parallel spins."]}, "run_times": {"relaxation_and_ground_state": ["The learned potential PET-MAD, first guess at the structure, which DFT may not use (4 atoms): 10 s on 4 vCPUs (AMD EPYC).", "Our DFT code, r²SCAN single point, 4 runs (4 atoms): from 4 s (9×9×9 k-mesh, light settings) to 10 s (6×6×6 k-mesh, spin-polarised) on 4 vCPUs (Intel Xeon), summing to 26 s.", "Our DFT code, r²SCAN relaxation, 2 runs (4 atoms): 8 s (9×9×9 k-mesh, 4 steps) and 19 s (16×16×16 k-mesh, 5 steps) on 4 vCPUs (Intel Xeon).", "Our DFT code, r²SCAN single point with band energies (4 atoms, 1,024 k-points, bands at 145 k-points): 15 s on 4 vCPUs (Intel Xeon).", "Our DFT code, r²SCAN single point with density of states (4 atoms, 14×14×14 k-mesh): 16 s on 4 vCPUs (Intel Xeon).", "Our DFT code, r²SCAN+SOC single point with density of states (4 atoms, 14×14×14 k-mesh): 18 s on 16 vCPUs (AMD EPYC).", "Together these used 11 vCPU-minutes."]}}